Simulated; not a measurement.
{"formula": "FeCoSn2", "space_group": "P2/m", "property": "surface energy and work function", "of": {"face": "(0 0 1)", "terminations": ["half a plane of CoSn, with Sn at 1.51 Å and 2 Fe at 2.38 Å beneath it as cut", "half a plane of CoSn, with Sn at 1.52 Å and FeCo at 2.32 Å beneath it as cut"]}, "method": {"name": "r²SCAN on a slab", "program": "dft", "known_error": "In our r²SCAN tests on four faces of Fe and Ni, work functions were 0.25 to 1.0 eV too low, and Fe's mean surface energy matched measurement; other magnets' are untested."}, "notes": ["The slab was started in the crystal's magnetic order, and no other was tried at the face.", "The surface stress is rough: in our test on one face of a metal, it went from 0.8 to 1.9 N/m with the mesh and the thickness.", "The moments are sizes, for each element's outermost atoms, however deep those lie. Each is within a sphere whose radius is about 0.4 of its atom's shortest bond, so a change in that bond at the face changes the value by that alone.", "The cut leaves half of one plane on each side, and a face that ends in a whole plane can have very different values.", "The cut breaks 11.1 Co–Sn (2.60 to 2.67 Å), 6.6 Fe–Co (2.54 to 2.75 Å), 6.6 Fe–Sn (2.68 to 2.78 Å), 4.4 Sn–Sn (3.03 Å) and 2.2 Co–Co (2.75 Å) bonds per nm², for the two new faces together.", "The slab's two sides differ, so its energy and stress are their means, and any pair of numbers is in the order of the terminations.", "The slab is bare and stoichiometric. A learned potential (PET-OMat) chose its cut and starting positions, from which r²SCAN relaxed it, with its middle held. A reconstruction may have been missed, and no other thickness was tried.", "The values leave out spin–orbit coupling.", "The remaining notes are on the crystal's structure and ground state.", "r²SCAN puts the magnetic metals Cr, Fe and Co too low in energy beside many of their compounds, so one that has been made can seem unstable, most of all where that element is among its competing phases. r²SCAN puts grey tin, the reference for Sn, about 0.1 eV per atom too far below white tin, the metal (against the real difference in Mehl et al., arXiv:2010.07168). So a metal's formation energy can be about 0.1 eV too high for each Sn atom, as our fit to measured intermetallics also finds, with a wide scatter. That changes its energy above the hull only where elemental Sn is a competing phase.", "r²SCAN can give a metal moments that are too large, or that the real one lacks, and can choose the wrong order."], "caution": "The crystal's structure or ground state is in some doubt; see the notes after the results.", "structure": {"cell": {"a": 5.176, "b": 4.36, "c": 9.415, "beta": 92.11}, "sites": [["Fe", "1a", 0, 0, 0], ["Fe", "1c", 0, 0, 0.5], ["Fe", "1d", 0.5, 0, 0], ["Co", "1g", 0.5, 0, 0.5], ["Co", "2m", 0.225, 0, 0.7443], ["Sn", "2m", 0.2703, 0, 0.2501], ["Sn", "2n", 0.2444, 0.5, 0.9079], ["Sn", "2n", 0.2599, 0.5, 0.586]], "relaxed_in": "r²SCAN", "starting_structure": "a calculated one from the Materials Project", "slab": {"atoms": 48, "thickness_A": 18.8, "surface_cell": {"a": 5.18, "b": 8.72, "gamma": 90.0}}}, "values": {"mean_surface_energy_J_per_m2": 1.11, "work_function_eV": [4.34, 4.43], "mean_tensile_surface_stress_averaged_over_directions_N_per_m": 1.1, "outer_atoms_move_out_from_slab_middle_A": [{"Co": -0.26, "Sn": 0.03}, {"Co": -0.24, "Sn": -0.04}], "moment_within_spheres_of_topmost_atoms_μB": [{"Co": 1.4, "Fe": 2.69}, {"Co": 1.37, "Fe": 2.82}], "their_moment_within_spheres_in_the_crystal_μB": [{"Co": 1.22, "Fe": 2.5}, {"Co": 1.22, "Fe": 2.83}]}, "ground_state": {"method": "r²SCAN", "program": "dft", "energy_above_hull_meV_per_atom": 178, "magnetic_order": "antiferromagnetic"}, "notes_on_the_results": {"notes": ["Another cut of this face gives 1.18 J/m², as the mean of its two sides.", "The remaining notes are on the crystal's structure and ground state.", "Against the structure on which the magnetic orders were first compared, the lowest one's relaxation strains the crystal by up to 1.7% and shifts atoms by up to 0.09 Å."]}, "run_times": {"this_property": ["The learned potential PET-OMat, first guess at the structure, which DFT may not use (24 atoms): 13 s on 4 vCPUs (Intel Xeon).", "The learned potential PET-OMat, screening and relaxations of candidate slabs, 4 runs (at most 96 atoms): from 50 s (1 face) to 4.0 min (14 faces) on 16 vCPUs, summing to 8.2 min.", "r²SCAN relaxation in a fixed cell, 5 runs (spin-polarised, cell with vacuum): from 5.4 min (48 atoms, 35 k-points, 5 steps) to 38 min (72 atoms, 20 k-points, 11 steps) on 16 vCPUs, summing to 72 min.", "r²SCAN single point, 7 runs (spin-polarised): from 1.8 min (24 atoms, 525 k-points) to 15 min (72 atoms, 35 k-points, cell with vacuum) on 16 vCPUs, summing to 48 min.", "r²SCAN single point (24 atoms, 546 k-points, spin-polarised): 7 s on one H100 GPU.", "Together these used 34 vCPU-hours and 7 s of an H100.", "These runs were for 5 cuts of its faces together."]}}